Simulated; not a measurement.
{"material": "amorphous SiO₂/largely crystalline HfO₂ with an oxide layer of 75% In and 25% Mg", "family": "dipole layers between amorphous silica and largely crystalline hafnia", "design": {"dopant": "Mg", "codopant": "In", "share": 75}, "added_cations_1e14_per_cm2": {"In": 5.44, "Mg": 1.81}, "method": "Learned potentials made this structure. NEP89 quenched the two films, and PET-MAD relaxed them, and then, with every mass set to 25 u, melted the middle of the stack at 5000 K, held it at 3200 K for 4.5 ps, cooled it to 1400 K in 9 ps and then to 100 K, and relaxed it. r²SCAN at 500 eV (PAW, Γ point, dipole correction) then relaxed it for up to 12 steps, towards 0.12 eV/Å. Atoms tagged 0 stayed where the potentials put them, and those tagged 2 moved as one body. The undoped stacks' and crystalline oxides' values were calculated beforehand in the DFT code, with the same PAW files. A threshold shift is the vacuum step of a blank, which is the same stack with a layer of HfO₂, less this stack's.", "check_against_measurements": "This method missed its check: for six elements, differences between mean shifts were 0.32 V off, where 0.25 was allowed and predicting no change gives 0.44. That supports a large change's direction, and not its size. The other quantities are unchecked. No measured shift was compared for In.", "limits": "There is no silicon channel, gate metal or fixed charge, and the layer was put at the interface by hand. The potentials have no explicit long-range electrostatics. PET-MAD's energies favour large dipoles more than r²SCAN's do, so it probably exaggerates differences between layers. The slab's free faces can set its gap. The melt's height is fixed by an assumed volume for each oxide, which the added thickness mostly repeats.", "note": "This is one small glass. Its step scatters from glass to glass by 0.6 to 1.2 V, depending on the layer, so only the mean of many is a prediction. A state's shares are as the DFT code divides it among the atoms, and another division would give other shares.", "zero_of_the_shifts": "The blank only adds HfO₂ to HfO₂, which should shift nothing, yet its vacuum step lies 0.26 ± 0.05 V from that of the stack with no layer, for an unknown cause. So the zero of these shifts is unsure by about that much, and those from the blank were mostly more negative than the measured ones.", "threshold_shift_of_all_cells_V": {"mean": -0.276, "standard_error": 0.065, "cells": 128, "mean_from_the_stack_with_no_layer": -0.012}, "r2SCAN": {"vacuum_step_hafnia_less_silica_eV": -1.589, "slab_gap_eV": 3.279, "highest_filled_state_shares": {"O": 0.93, "Si": 0.05, "Hf": 0.0, "Mg": 0.01, "In": 0.0}, "lowest_empty_state_shares": {"O": 0.6, "Si": 0.04, "Hf": 0.03, "Mg": 0.01, "In": 0.31}, "threshold_shift_V": 0.089, "largest_force_left_eV_per_angstrom": 0.261, "dopants": {"In": {"effective_coordination_number": 4.98, "oxygen_bond_angstrom": 2.114, "share_of_its_oxygens_on_Si": 0.46, "share_of_its_oxygens_on_Hf": 0.62}, "Mg": {"effective_coordination_number": 3.56, "oxygen_bond_angstrom": 1.991, "share_of_its_oxygens_on_Si": 0.75, "share_of_its_oxygens_on_Hf": 0.38}}, "Si_O_Si_bridges": 40, "oxygens_on_one_Si": 17, "O_O_bonds": 0}, "structure_from_the_learned_potentials": {"cell_angstrom": [10.5, 10.5, 29.0], "elements": "O Si O O O O Si O O O Si O O O Si O O Si O Si O Si O O O Si O Si Si O Si Si O O O O Si O O O O O Si O O O O O Si Si Si Si O O O O O O O O Si O O Si Si Si O O Si O Si O O Hf O Hf Hf Hf Hf O Hf O Hf Hf O O Hf O Hf O Hf O Hf O O Hf O O O Hf O Hf O O O O O O O O O O Hf O O O O O O O O O O O Hf Hf Hf O Hf O O Hf O O O O Hf O Hf O Hf O O O O O O O O O O O Mg In In In Mg In O In O O In", "tags": "0101000010011010010001010111010000100011110111101101010110111110100100111122112212211212121122221111122122211221212221111222122111121211122221211111111111111111111", "positions_angstrom": [[2.121, 7.28, 5.405], [5.902, 8.846, 10.088], [10.264, 1.556, 8.14], [5.778, 1.952, 12.149], [2.691, 8.242, 7.895], [8.355, 8.876, 6.96], [4.831, 10.38, 6.289], [0.05, 10.174, 6.179], [9.564, 3.573, 9.624], [6.27, 8.581, 8.528], [0.687, 0.964, 6.916], [4.285, 8.696, 10.527], [1.56, 2.674, 10.037], [10.127, 7.461, 5.776], [1.299, 9.538, 13.297], [0.096, 8.623, 8.192], [5.405, 4.219, 6.555], [5.357, 4.711, 10.169], [1.073, 3.748, 7.745], [0.381, 2.865, 8.899], [3.674, 9.359, 5.71], [8.303, 3.386, 10.64], [3.021, 3.514, 5.882], [6.651, 7.786, 11.09], [0.8, 4.905, 5.421], [4.38, 1.576, 12.897], [8.789, 3.724, 17.125], [4.234, 0.67, 18.666], [0.868, 6.426, 5.989], [3.094, 2.388, 12.296], [1.425, 3.586, 6.17], [3.498, 0.993, 8.512], [4.831, 1.484, 5.815], [4.603, 10.494, 7.881], [7.628, 0.146, 12.732], [6.742, 6.724, 6.798], [9.913, 8.779, 6.73], [4.023, 2.496, 8.114], [3.296, 0.59, 10.061], [1.968, 4.7, 11.681], [5.268, 7.457, 13.421], [7.205, 1.81, 16.421], [6.857, 8.356, 7.042], [4.063, 3.751, 10.334], [10.405, 8.728, 13.599], [8.746, 3.864, 12.139], [7.202, 5.828, 12.873], [1.055, 6.288, 7.608], [2.636, 3.378, 11.07], [8.329, 2.867, 15.847], [1.317, 7.613, 8.498], [6.064, 6.766, 12.222], [0.813, 2.128, 5.767], [0.675, 0.57, 13.45], [2.126, 0.716, 7.659], [4.145, 0.007, 12.501], [4.498, 7.308, 19.636], [6.137, 9.443, 6.046], [7.966, 1.813, 10.686], [1.554, 7.244, 10.004], [3.395, 9.914, 11.184], [6.878, 4.143, 10.28], [5.007, 5.816, 11.358], [5.452, 5.758, 7.168], [6.924, 0.918, 11.541], [3.242, 7.932, 6.377], [4.287, 6.706, 6.562], [6.29, 10.362, 10.479], [4.372, 2.923, 6.57], [5.309, 5.519, 8.775], [8.334, 4.805, 13.405], [7.763, 3.85, 14.64], [2.923, 10.008, 18.057], [9.785, 8.681, 19.271], [2.65, 3.506, 21.574], [4.401, 4.92, 22.06], [4.358, 5.881, 17.86], [9.626, 3.774, 19.284], [4.4, 10.167, 22.073], [6.155, 6.032, 21.779], [6.304, 8.365, 19.473], [9.649, 3.502, 21.578], [0.9, 4.918, 22.06], [2.814, 8.474, 19.445], [0.65, 2.548, 18.707], [2.65, 0.78, 21.777], [1.134, 0.696, 18.23], [4.399, 8.793, 23.545], [7.701, 0.702, 18.296], [7.897, 3.545, 23.532], [3.672, 7.412, 14.641], [9.653, 5.648, 13.844], [9.651, 2.251, 23.162], [2.65, 8.754, 21.59], [4.397, 3.548, 23.53], [0.902, 10.166, 22.073], [7.883, 6.698, 15.889], [7.833, 9.943, 19.94], [1.602, 0.89, 16.285], [1.084, 6.469, 17.585], [2.909, 7.401, 17.679], [7.902, 4.918, 22.063], [0.9, 6.352, 23.59], [10.18, 8.029, 17.36], [4.401, 1.109, 23.59], [6.148, 3.508, 21.576], [6.148, 8.755, 21.59], [6.54, 9.54, 17.767], [0.874, 4.63, 20.069], [0.901, 1.108, 23.591], [0.903, 3.546, 23.53], [8.225, 9.24, 15.348], [2.651, 7.499, 23.169], [7.751, 4.772, 19.773], [7.906, 6.352, 23.593], [9.65, 0.775, 21.782], [6.153, 0.78, 21.779], [2.523, 4.841, 17.897], [3.018, 1.699, 19.139], [4.813, 8.909, 15.57], [1.006, 7.494, 19.474], [9.652, 6.03, 21.775], [9.649, 8.751, 21.588], [4.401, 6.353, 23.589], [6.207, 3.409, 19.439], [7.899, 10.165, 22.075], [6.151, 2.256, 23.16], [4.297, 6.023, 15.867], [2.465, 3.612, 19.461], [8.09, 2.322, 19.362], [0.97, 9.996, 19.898], [2.652, 2.256, 23.159], [6.126, 7.021, 17.752], [2.649, 6.032, 21.774], [1.902, 3.85, 14.825], [5.665, 4.118, 17.604], [6.628, 8.336, 16.137], [7.901, 1.107, 23.595], [9.652, 7.498, 23.169], [0.901, 8.793, 23.545], [6.152, 7.501, 23.171], [9.452, 1.897, 15.131], [7.896, 8.792, 23.546], [4.505, 9.956, 19.854], [1.106, 6.599, 15.563], [9.636, 0.076, 18.101], [2.422, 9.218, 14.45], [1.967, 9.421, 11.803], [4.537, 1.084, 17.094], [5.71, 1.485, 19.097], [2.553, 6.828, 13.12], [9.96, 5.479, 18.252], [5.356, 2.574, 16.172], [3.477, 0.031, 15.718], [9.112, 0.044, 14.026], [7.966, 5.841, 17.776], [2.755, 6.505, 11.214], [1.232, 5.34, 13.675], [4.408, 1.692, 14.517], [1.017, 2.141, 14.77], [4.383, 4.466, 19.848], [8.122, 7.483, 19.313], [9.711, 7.518, 15.226]]}, "structure_after_r2SCAN": {"cell_angstrom": [10.5, 10.5, 29.0], "elements": "O Si O O O O Si O O O Si O O O Si O O Si O Si O Si O O O Si O Si Si O Si Si O O O O Si O O O O O Si O O O O O Si Si Si Si O O O O O O O O Si O O Si Si Si O O Si O Si O O Hf O Hf Hf Hf Hf O Hf O Hf Hf O O Hf O Hf O Hf O Hf O O Hf O O O Hf O Hf O O O O O O O O O O Hf O O O O O O O O O O O Hf Hf Hf O Hf O O Hf O O O O Hf O Hf O Hf O O O O O O O O O O O Mg In In In Mg In O In O O In", "tags": "0101000010011010010001010111010000100011110111101101010110111110100100111122112212211212121122221111122122211221212221111222122111121211122221211111111111111111111", "positions_angstrom": [[2.121, 7.28, 5.405], [5.96, 8.888, 10.075], [10.264, 1.556, 8.14], [5.738, 2.077, 11.843], [2.691, 8.242, 7.895], [8.355, 8.876, 6.96], [4.831, 10.38, 6.289], [0.05, 10.174, 6.179], [9.592, 3.642, 9.544], [6.27, 8.581, 8.528], [0.687, 0.964, 6.916], [4.349, 8.7, 10.506], [1.576, 2.694, 10.017], [10.127, 7.461, 5.776], [1.33, 9.543, 13.087], [0.096, 8.623, 8.192], [5.405, 4.219, 6.555], [5.438, 4.785, 10.196], [1.073, 3.748, 7.745], [0.381, 2.865, 8.899], [3.674, 9.359, 5.71], [8.364, 3.438, 10.579], [3.021, 3.514, 5.882], [6.736, 7.919, 11.126], [0.8, 4.905, 5.421], [4.417, 1.696, 12.692], [9.088, 3.572, 16.82], [4.422, 0.71, 18.263], [0.868, 6.426, 5.989], [3.053, 2.467, 12.209], [1.425, 3.586, 6.17], [3.498, 0.993, 8.512], [4.831, 1.484, 5.815], [4.603, 10.494, 7.881], [7.498, 0.295, 12.657], [6.742, 6.724, 6.798], [9.913, 8.779, 6.73], [4.023, 2.496, 8.114], [3.334, 0.633, 10.058], [2.045, 4.836, 11.498], [5.646, 7.528, 13.619], [7.363, 1.808, 16.062], [6.857, 8.356, 7.042], [4.139, 3.827, 10.326], [10.447, 8.71, 13.307], [8.902, 3.866, 12.048], [7.405, 5.876, 12.681], [1.055, 6.288, 7.608], [2.671, 3.472, 10.963], [8.522, 2.832, 15.527], [1.317, 7.613, 8.498], [6.217, 6.861, 12.271], [0.813, 2.128, 5.767], [0.696, 0.57, 13.091], [2.126, 0.716, 7.659], [4.17, 0.093, 12.438], [4.661, 7.334, 19.242], [6.137, 9.443, 6.046], [8.026, 1.862, 10.563], [1.559, 7.254, 10.001], [3.461, 9.93, 11.128], [6.955, 4.218, 10.264], [5.136, 5.921, 11.381], [5.452, 5.758, 7.168], [6.918, 1.018, 11.377], [3.242, 7.932, 6.377], [4.287, 6.706, 6.562], [6.295, 10.439, 10.342], [4.372, 2.923, 6.57], [5.309, 5.519, 8.775], [8.509, 4.877, 13.266], [7.897, 3.919, 14.462], [3.081, 10.059, 17.644], [9.938, 8.712, 18.856], [2.853, 3.525, 21.142], [4.603, 4.939, 21.628], [4.569, 5.86, 17.571], [9.809, 3.764, 18.848], [4.603, 10.186, 21.641], [6.357, 6.051, 21.348], [6.485, 8.412, 18.996], [9.852, 3.521, 21.146], [1.103, 4.936, 21.628], [2.999, 8.515, 19.006], [0.862, 2.547, 18.39], [2.852, 0.799, 21.345], [1.297, 0.727, 17.813], [4.602, 8.812, 23.113], [7.863, 0.677, 17.844], [8.099, 3.564, 23.101], [3.506, 7.404, 14.803], [9.836, 5.719, 13.662], [9.854, 2.27, 22.73], [2.852, 8.773, 21.158], [4.599, 3.567, 23.099], [1.104, 10.185, 21.641], [8.013, 6.645, 15.523], [8.032, 9.939, 19.504], [1.768, 1.05, 15.904], [1.256, 6.419, 17.299], [3.11, 7.425, 17.212], [8.105, 4.937, 21.631], [1.102, 6.371, 23.159], [10.389, 8.036, 16.98], [4.603, 1.128, 23.158], [6.35, 3.527, 21.144], [6.35, 8.774, 21.158], [6.715, 9.541, 17.291], [1.058, 4.699, 19.617], [1.104, 1.127, 23.16], [1.106, 3.565, 23.099], [8.276, 9.194, 14.981], [2.853, 7.518, 22.737], [7.964, 4.769, 19.4], [8.108, 6.371, 23.162], [9.853, 0.794, 21.35], [6.355, 0.799, 21.348], [2.724, 4.86, 17.526], [3.215, 1.712, 18.775], [4.748, 8.925, 15.438], [1.21, 7.507, 19.063], [9.854, 6.049, 21.344], [9.851, 8.77, 21.156], [4.603, 6.372, 23.157], [6.45, 3.369, 19.072], [8.102, 10.184, 21.643], [6.353, 2.275, 22.728], [4.499, 5.9, 15.588], [2.634, 3.609, 19.063], [8.275, 2.294, 18.972], [1.154, 10.0, 19.475], [2.854, 2.275, 22.727], [6.258, 7.065, 17.336], [2.852, 6.051, 21.343], [1.747, 3.95, 14.694], [6.034, 4.208, 17.254], [6.636, 8.215, 15.55], [8.103, 1.126, 23.163], [9.854, 7.517, 22.737], [1.103, 8.812, 23.113], [6.355, 7.52, 22.739], [9.575, 1.882, 14.729], [8.098, 8.811, 23.115], [4.689, 9.971, 19.418], [1.419, 6.715, 15.271], [9.815, 0.079, 17.668], [2.377, 9.3, 14.295], [2.05, 9.367, 11.641], [4.716, 1.175, 16.722], [5.91, 1.479, 18.715], [2.874, 6.884, 13.011], [10.069, 5.498, 17.802], [5.567, 2.684, 15.833], [3.616, 0.139, 15.362], [9.153, 0.041, 13.711], [8.044, 5.812, 17.401], [2.962, 6.67, 11.092], [1.41, 5.443, 13.424], [4.543, 1.879, 14.278], [1.134, 2.179, 14.305], [4.588, 4.461, 19.41], [8.291, 7.491, 18.885], [9.827, 7.552, 14.964]]}, "run_times": ["melt and quench of 2 cells with the learned potential PET-MAD, 64 runs (163 atoms): 2,043 to 5,865 s each on 4 vCPUs (AMD EPYC, Intel Xeon).", "r²SCAN relaxation, 128 runs (163 atoms): 87 to 713 s each on 16 vCPUs (AMD EPYC, Intel Xeon).", "HSE06 single point, 4 runs (163 atoms): 634 to 851 s each on 16 vCPUs (AMD EPYC, Intel Xeon)."]}